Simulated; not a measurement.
{"formula": "Ta2Ni2Ir", "space_group": "P4/mbm", "property": "Mössbauer parameters", "of": {"nucleus": "193Ir"}, "method": {"name": "r²SCAN", "program": "dft", "known_error": "These runs use's own PAW data, which differ from the ground state's."}, "notes": ["Spin–orbit coupling is left out, which can move the gradients at and beside Ta and Ir. In our tests it moved some heavy elements' by next to nothing, and Bi's in Bi₂Se₃ by over half."], "values": {"sites": {"Ir": {"isomer_shift_mm_per_s": 0.39, "quadrupole_splitting_mm_per_s": 3.79, "Vzz_1e21_V_per_m2": 24.6, "asymmetry": 0, "Vzz_axis": "along c"}}}, "structure": {"cell": {"a": 6.708, "c": 3.107}, "sites": [["Ta", "4g", 0.1767, 0.6767, 0], ["Ni", "4h", 0.3759, 0.8759, 0.5], ["Ir", "2b", 0, 0, 0.5]], "relaxed_in": "r²SCAN", "starting_structure": "a calculated one from the Alexandria database"}, "ground_state": {"method": "r²SCAN", "program": "dft", "energy_above_hull_meV_per_atom": 21, "magnetic_order": "none"}, "notes_on_the_results": {"notes": ["The parameters are for atoms at rest. Velocities are for the γ ray of 73 keV. The splitting has the sign of eQVzz, for the ground level's tabulated quadrupole moment Q of +751 mb (Stone, IAEA, INDC(NDS)-0833, 2021).", "By Löwdin's projections in the DFT code, Ir's d orbitals hold 7.94 electrons, and dxy + dx²−y² − (dxz + dyz)/2 − dz² is +0.03, with z along the axis of Vzz. These counts move charge from anions to cations, so they compare only between sites with like neighbours, and to about 0.03 electron. A positive imbalance makes Vzz more positive, but uneven p orbitals, which aren't counted, often outweigh it.", "The isomer shift is against Ir metal, from the density at the nucleus by a straight line that is fitted to the measured shifts of 7 sites. So few sites make the known error itself unsure, and five of them are complex ions, which we calculated in salts of our own choice."]}, "run_times": {"this_property": ["r²SCAN single point with electric field gradients (10 atoms, 2,754 k-points): 2.1 min on 4 vCPUs (Intel Xeon).", "r²SCAN single point with electric field gradients on a coarser k-mesh as a check (10 atoms, 1,280 k-points): 85 s on 4 vCPUs (Intel Xeon).", "r²SCAN single point (10 atoms, 648 k-points): 32 s on 4 vCPUs (AMD EPYC).", "Together these used 16 vCPU-minutes."]}}